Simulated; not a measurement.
{"formula": "IrPd2In4", "space_group": "I4/mmm", "property": "optical response and colour of a metal", "method": {"name": "r²SCAN", "program": "dft", "known_error": "In our tests on 21 metals, its reflectance near 633 nm missed the measured one by 4 percentage points in the median, but by 19 to 28 in copper, TiN and AuAl₂, and in an earlier test by 38 in VN."}, "notes": ["The spectrum is that of independent particles, without local fields or spin–orbit coupling. The free electrons' damping isn't calculated, but taken as 0.1 eV. The transitions between bands are smeared by 0.1 eV, and their lifetimes, which would smooth peaks and dips, are left out.", "A reflectance is a flat surface's at normal incidence, and the colour is that of its mirror reflection in daylight. They and ε are means over polarisations. The film is free-standing and has that mean ε, and the sunlight is AM1.5G. The sphere is far smaller than the wavelength, and a value for a range is a mean over photon energy.", "The lowest plasmon is taken as the first energy at which ε₁ rises through zero with an ε₂ under 2, or under 5 if that zero is sharp. The strongest peak of energy loss can lie far higher. Over 8 eV ε₁ often grazes zero, so the plasmon can be many eV wide, and another zero could have counted. Its energy hasn't been tested against measurement."], "values": {"unscreened_plasma_energy_of_free_electrons_eV": 6.06, "least_unscreened_plasma_energy_over_polarisations_eV": 5.94, "polarisation_of_plasmon_and_onset": "none, as they are those of the mean ε", "lowest_plasmon_eV": 11.77, "interband_onset_eV": null, "reflectance_percent": {"450 nm": 45, "550 nm": 43, "633 nm": 42, "650 nm": 43}, "permittivity_at_633_nm": {"ε1": 0.0, "ε2": 9.6}, "interband_ε2": {"0.5 eV": 42, "0.75 eV": 18, "1 eV": 9.8, "1.25 eV": 8.3, "1.5 eV": 8.3, "2 eV": 9.5, "3 eV": 12, "5 eV": 8.0}, "colour_CIELAB": {"L*": 72, "a*": 0, "b*": -2, "C*": 2}, "sunlight_absorbed_by_an_opaque_piece_percent": 39, "daylight_through_a_10_nm_film_percent": 37, "width_of_hyperbolic_range_eV": 0.0, "absorption_of_a_small_sphere_in_water_um2_per_um3": {"400 to 700 nm": 20, "700 to 1350 nm": 9.1}, "mean_interband_ε2_from_800_to_2500_nm": 14}, "structure": {"cell": {"a": 6.387, "c": 6.58}, "sites": [["Ir", "2a", 0, 0, 0], ["Pd", "4c", 0, 0.5, 0], ["In", "8f", 0.25, 0.25, 0.25]], "relaxed_in": "r²SCAN", "starting_structure": "a calculated one from the Alexandria database"}, "ground_state": {"method": "r²SCAN", "program": "dft", "energy_above_hull_meV_per_atom": 89, "magnetic_order": "none"}, "notes_on_the_results": {"notes": ["The free electrons' plasma energy is 6.06 eV (5.9 across c and 6.3 along c). The mean ε₁ first rises through zero at 1.96 eV, but with an ε₂ of 9.6 that is too damped to count as a plasmon. The lowest zero that is sharp, or has little loss, is the plasmon at 11.77 eV.", "Up to 8 eV, the mean ε₂ of the transitions between bands has local peaks of 12 at 2.7 eV and 11 at 4.5 eV. It is already over 1 at 0.3 eV, the lowest energy that is looked at, so no onset is given. A clear window, in which it stays under 1 just above the plasmon, is looked for only where the plasmon lies under 5 eV.", "At 633 nm, by axis, ε is 2.0 + 9.3i across c and −3.9 + 10i along c. Depending on the polarisation, it reflects 37% across c and 52% along c, a contrast of 15 points.", "Between 0.5 and 5 eV, a small sphere of it in water absorbs with its most prominent peak at 3.68 eV, where its cross-section for each volume is 47 μm² per μm³ and ε is −0.68 + 6.6i for the polarisation that absorbs most. The sphere's plasmon needs ε₁ near −3.5 and a small ε₂.", "From 1.86 eV to 2.86 eV, ε₁ is negative for one polarisation and positive for another, and that is the widest of several such stretches. But to count as hyperbolic it has to be larger in size than ε₂ in both, and no such range is 0.05 eV wide. Within that stretch it comes nearest at 2.04 eV, where ε is 2.7 + 10i across c and −2.8 + 10i along c."]}, "run_times": {"this_property": ["r²SCAN single point with independent-particle optics (7 atoms, 8×8×8 k-mesh, 109 bands, k·p interpolation between the k-points): 79 s on 4 vCPUs (AMD EPYC)."]}}